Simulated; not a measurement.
{"series": "Binding of CN⁻, to give M(III) with 1 × cyanide, at a net charge of +2", "what_changes": "the element M", "about": "These values are gathered from the members' own records, and the series may have further members that aren't given here. A pair of members is compared in the methods that have both. The methods disagree on it if two put it in opposite orders, each by more than any stated margin, and it's otherwise too close to tell if one is within that margin. Signs are counted likewise. A percentage is null where the mean size is within the margin. Agreement between methods doesn't show that they're right.", "quantities": [{"quantity": "log₁₀ K of binding, with 12 outer waters", "methods_and_checks": ["Single points in def2-TZVPD and SMD water, with any CCSD(T) in a local approximation (DLPNO) and near its basis limit, on B3LYP-D4's structures and vibrations of the lowest forms that a learned potential proposed, at 25 °C. Any CCSD(T) has ωB97M-V's outer waters. All methods share their arrangements, which scatter by about 6 kJ/mol a solute, so small differences between members may be chance. Against 553 binding constants that were measured, or follow from measured constants, ωB97M-V's values with 12 outer waters were 2.5 powers of ten off on average (50% of their mean size), with a mean error of +1.8. The other methods' average misses were: PBE0-D3(BJ) 3.3, r²SCAN-D4 2.9, CCSD(T) 2.5 (on 131). Between like-charged cases that differ only in the ion or the ligand, the 2741 changes were off by 67% of their measured mean size, and 92% of the 1754 of a power of ten or more had the right sign. Within one oxidation state, the 2708 changes were off by 67% of their measured mean size, and 92% of the 1736 of a power of ten or more had the right sign. The check of ωB97M-V, whose marks were 2 powers of ten, 50% and 85%, was missed."], "members": [{"member": "Fe", "note": "[Fe(H₂O)₆]³⁺ + CN⁻ ⇌ [Fe(CN)(H₂O)₅]²⁺ + H₂O. Its record lists a doubt.", "ωB97M-V": 6.9, "PBE0-D3(BJ)": 7.0, "r²SCAN-D4": 6.9}, {"member": "Ga", "note": "[Ga(H₂O)₆]³⁺ + CN⁻ ⇌ [Ga(CN)(H₂O)₅]²⁺ + H₂O.", "ωB97M-V": 7.2, "PBE0-D3(BJ)": 8.0, "r²SCAN-D4": 7.0, "CCSD(T)": 9.5}, {"member": "Ru", "note": "[Ru(H₂O)₆]³⁺ + CN⁻ ⇌ [Ru(CN)(H₂O)₅]²⁺ + H₂O.", "ωB97M-V": 22.0, "PBE0-D3(BJ)": 25.5, "r²SCAN-D4": 28.1}, {"member": "In", "note": "[In(H₂O)₆]³⁺ + CN⁻ ⇌ [In(CN)(H₂O)₅]²⁺ + H₂O.", "ωB97M-V": 8.6, "PBE0-D3(BJ)": 8.8, "r²SCAN-D4": 8.3, "CCSD(T)": 10.4}], "agreement": {"margin": 0.5, "all methods": {"on_each_member's_sign": {"agree": 4, "disagree": 0}, "on_each_pair's_order": {"agree": 5, "disagree": 0, "too_close_to_tell": 1}}, "PBE0-D3(BJ) against ωB97M-V": {"on_each_member's_sign": {"agree": 4, "disagree": 0}, "on_each_pair's_order": {"agree": 5, "disagree": 0, "too_close_to_tell": 1}, "mean_difference": 1.15, "mean_absolute_difference_as_percent_of_the_mean_size": 10.3, "mean_absolute_difference_in_changes_between_members_as_percent_of_their_mean_size": 23.1}, "r²SCAN-D4 against ωB97M-V": {"on_each_member's_sign": {"agree": 4, "disagree": 0}, "on_each_pair's_order": {"agree": 5, "disagree": 0, "too_close_to_tell": 1}, "mean_difference": 1.4, "mean_absolute_difference_as_percent_of_the_mean_size": 14.8, "mean_absolute_difference_in_changes_between_members_as_percent_of_their_mean_size": 41.5}, "CCSD(T) against ωB97M-V": {"on_each_member's_sign": {"agree": 2, "disagree": 0}, "on_each_pair's_order": {"agree": 1, "disagree": 0}, "mean_difference": 2.05, "mean_absolute_difference_as_percent_of_the_mean_size": 25.9, "mean_absolute_difference_in_changes_between_members_as_percent_of_their_mean_size": 35.7}}}, {"quantity": "log₁₀ K of binding, with no outer waters", "methods_and_checks": ["Single points in def2-TZVPD and SMD water, with any CCSD(T) in a local approximation (DLPNO) and near its basis limit, on B3LYP-D4's structures and vibrations of the lowest forms that a learned potential proposed, at 25 °C. Each species' form was chosen by ωB97M-V, allowing for outer waters, and so needn't be its lowest without them, or in another method. Against 553 binding constants that were measured, or follow from measured constants, ωB97M-V's values with no outer waters were 9.3 powers of ten off on average (185% of their mean size), with a mean error of +9.3. The other methods' average misses were: PBE0-D3(BJ) 10.0, r²SCAN-D4 10.1, LC-ωPBE-D3(BJ) 10.4, CCSD(T) 9.1 (on 188). Between like-charged cases that differ only in the ion or the ligand, the 2741 changes were off by 121% of their measured mean size, and 93% of the 1754 of a power of ten or more had the right sign. Within one oxidation state, the 2708 changes were off by 120% of their measured mean size, and 93% of the 1736 of a power of ten or more had the right sign. The check of ωB97M-V, whose marks were 2 powers of ten, 50% and 85%, was missed."], "members": [{"member": "Fe", "note": "[Fe(H₂O)₆]³⁺ + CN⁻ ⇌ [Fe(CN)(H₂O)₅]²⁺ + H₂O. Its record lists a doubt.", "ωB97M-V": 12.5, "PBE0-D3(BJ)": 14.3, "r²SCAN-D4": 13.6, "LC-ωPBE-D3(BJ)": 14.3}, {"member": "Ga", "note": "[Ga(H₂O)₆]³⁺ + CN⁻ ⇌ [Ga(CN)(H₂O)₅]²⁺ + H₂O.", "ωB97M-V": 13.5, "PBE0-D3(BJ)": 15.3, "r²SCAN-D4": 14.2, "LC-ωPBE-D3(BJ)": 15.1, "CCSD(T)": 15.9}, {"member": "Ru", "note": "[Ru(H₂O)₆]³⁺ + CN⁻ ⇌ [Ru(CN)(H₂O)₅]²⁺ + H₂O.", "ωB97M-V": 26.4, "PBE0-D3(BJ)": 30.5, "r²SCAN-D4": 31.4, "LC-ωPBE-D3(BJ)": 29.1}, {"member": "In", "note": "[In(H₂O)₆]³⁺ + CN⁻ ⇌ [In(CN)(H₂O)₅]²⁺ + H₂O.", "ωB97M-V": 15.3, "PBE0-D3(BJ)": 16.9, "r²SCAN-D4": 15.9, "LC-ωPBE-D3(BJ)": 16.6, "CCSD(T)": 17.1}], "agreement": {"margin": 0.5, "all methods": {"on_each_member's_sign": {"agree": 4, "disagree": 0}, "on_each_pair's_order": {"agree": 6, "disagree": 0}}, "PBE0-D3(BJ) against ωB97M-V": {"on_each_member's_sign": {"agree": 4, "disagree": 0}, "on_each_pair's_order": {"agree": 6, "disagree": 0}, "mean_difference": 2.33, "mean_absolute_difference_as_percent_of_the_mean_size": 13.7, "mean_absolute_difference_in_changes_between_members_as_percent_of_their_mean_size": 17.2}, "r²SCAN-D4 against ωB97M-V": {"on_each_member's_sign": {"agree": 4, "disagree": 0}, "on_each_pair's_order": {"agree": 6, "disagree": 0}, "mean_difference": 1.85, "mean_absolute_difference_as_percent_of_the_mean_size": 10.9, "mean_absolute_difference_in_changes_between_members_as_percent_of_their_mean_size": 31.3}, "LC-ωPBE-D3(BJ) against ωB97M-V": {"on_each_member's_sign": {"agree": 4, "disagree": 0}, "on_each_pair's_order": {"agree": 6, "disagree": 0}, "mean_difference": 1.85, "mean_absolute_difference_as_percent_of_the_mean_size": 10.9, "mean_absolute_difference_in_changes_between_members_as_percent_of_their_mean_size": 10.1}, "CCSD(T) against ωB97M-V": {"on_each_member's_sign": {"agree": 2, "disagree": 0}, "on_each_pair's_order": {"agree": 1, "disagree": 0}, "mean_difference": 2.1, "mean_absolute_difference_as_percent_of_the_mean_size": 14.6, "mean_absolute_difference_in_changes_between_members_as_percent_of_their_mean_size": 33.3}}}, {"quantity": "the product's shortest bond from the centre to that ligand, in Å", "methods_and_checks": ["B3LYP-D4 in C-PCM water, with no outer waters. Each species' form was chosen by ωB97M-V, allowing for outer waters, and so needn't be its lowest without them, or in another method."], "members": [{"member": "Fe", "note": "In [Fe(CN)(H₂O)₅]²⁺.", "B3LYP-D4": 2.087}, {"member": "Ga", "note": "In [Ga(CN)(H₂O)₅]²⁺.", "B3LYP-D4": 2.01}, {"member": "Ru", "note": "In [Ru(CN)(H₂O)₅]²⁺.", "B3LYP-D4": 1.971}, {"member": "In", "note": "In [In(CN)(H₂O)₅]²⁺.", "B3LYP-D4": 2.176}]}]}